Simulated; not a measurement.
{"material": "amorphous Si₀.₉Y₀.₁O₁.₉₅ on GaN", "family": "amorphous insulators on GaN and silicon carbide", "design": {"channel": "GaN", "host": "Si", "guest": "Y", "share": 0.1, "nitrogen": 0}, "what": "one periodic stack of amorphous Si₀.₉Y₀.₁O₁.₉₅ and GaN(0001), with two interfaces", "formula": "Ga120Y4H18N120O87Si36", "method": "Quenched from the melt with the learned potential PET-MAD, and partly relaxed in r²SCAN with the channel's inner planes held. The barriers use this stack's line-up, HSE06 edges for the channel, and dielectric-dependent PBE0 edges for the vibrating glass. The channel is two mirrored halves, whose backs are capped with hydrogen and face each other across a gap.", "check_against_measurements": {"summary": "Barriers for holes were compared with 18 photoemission values from three groups, mostly of simple oxides on GaN. A change of insulator within one group's values was 0.63 eV off, against 1.03 eV for predicting no change, but among the metal oxides alone it was hardly better than predicting no change. Barriers for electrons failed the same check (1.6 eV off, no better than no change), and oxynitrides, the interface's own dipole and the other properties are unchecked.", "properties": {"barrier for holes": {"bar": "missed, with an error in a change of 0.63 eV, where 0.5 was allowed and predicting no change gives 1.03", "least_change_taken_as_resolved": "0.65 eV"}}, "failed": {"barrier for electrons": "an error in a change of 1.63 eV, against a bar of 0.50 and 1.60 for predicting no change"}}, "known_limit": "Against 12 measured cases on GaN and SiC, ten of this method's conduction edges were within about 0.8 eV, as often high as low. MgO's was about 3 eV too low, and that of an oxide of Al and Ti 1.5 eV too high. So a change in the barrier for electrons between insulators was no better than predicting none.", "caveats": ["By our own rule, a cell is partly crystallised if its cations' strongest Bragg peak is over half a perfect crystal's. Glassy ones have 0.15 to 0.4 of it, and some lie between.", "The hybrid's gaps of these glasses can miss those of real films by about 2 eV either way. Silica's is 9.9 eV against a measured 8.9 (Afanas'ev and Stesmans, 2000), and MgO's barriers on GaN are 2.3 eV for holes and 0.1 for electrons, against a measured 1.2 and 2.8 (Supardan and colleagues, 2019)."], "against_photoemission": "This very pair wasn't compared. In the check's SiO₂ on GaN, the barrier for holes is within 0.1 eV of the median of 2 series of measurements (whose values span 1.2 eV). This design may miss by another amount.", "quench_ps": 13.8, "partly_crystallised": false, "strongest_bragg_peak_of_the_cations": 0.187, "barriers_ev": {"electrons": 3.325, "holes": 2.386}, "r2scan_gap_at_one_k_point_ev": 0.287, "largest_force_left_ev_angstrom": 0.089, "structure_from_learned_potential": {"lattice_angstrom": [[9.567, 5.524, 0.0], [-9.567, 5.524, 0.0], [0.0, 0.0, 47.372]], "sites_fractional": [["Ga", 0.009, 0.5068, 0.5897], ["Ga", 0.1748, 0.8343, 0.5908], ["Ga", 0.0086, 0.0048, 0.5905], ["Ga", 0.1712, 0.3354, 0.5917], ["Ga", 0.3399, 0.6679, 0.5892], ["Ga", 0.3363, 0.1694, 0.5911], ["Ga", 0.5077, 0.4967, 0.5944], ["Ga", 0.6695, 0.8365, 0.5909], ["Ga", 0.5037, 0.0013, 0.591], ["Ga", 0.6671, 0.3308, 0.5911], ["Ga", 0.8481, 0.6813, 0.595], ["Ga", 0.8374, 0.1697, 0.5904], ["N", 0.1724, 0.6683, 0.576], ["N", 0.3387, 0.0038, 0.5787], ["N", 0.1702, 0.1694, 0.5771], ["N", 0.3428, 0.4988, 0.5794], ["N", 0.5049, 0.8352, 0.5771], ["N", 0.5043, 0.3346, 0.5782], ["N", 0.6733, 0.6685, 0.5811], ["N", 0.8396, 0.0022, 0.5786], ["N", 0.671, 0.1692, 0.5773], ["N", 0.8369, 0.5062, 0.581], ["N", 0.0089, 0.8386, 0.5782], ["N", 0.0041, 0.3366, 0.5785], ["Ga", 0.1674, 0.6671, 0.536], ["Ga", 0.334, 0.0006, 0.5373], ["Ga", 0.1671, 0.1669, 0.5367], ["Ga", 0.3349, 0.4992, 0.5377], ["Ga", 0.5006, 0.8338, 0.5366], ["Ga", 0.5002, 0.3338, 0.5373], ["Ga", 0.6674, 0.6662, 0.5384], ["Ga", 0.8343, 0.0002, 0.5371], ["Ga", 0.6668, 0.1669, 0.5367], ["Ga", 0.8335, 0.5014, 0.5381], ["Ga", 0.0009, 0.8335, 0.5372], ["Ga", 0.0008, 0.3336, 0.5371], ["N", 0.0, 0.5, 0.5239], ["N", 0.1667, 0.8333, 0.5239], ["N", 0.0, 0.0, 0.5239], ["N", 0.1667, 0.3333, 0.5239], ["N", 0.3333, 0.6667, 0.5239], ["N", 0.3333, 0.1667, 0.5239], ["N", 0.5, 0.5, 0.5239], ["N", 0.6667, 0.8333, 0.5239], ["N", 0.5, 0.0, 0.5239], ["N", 0.6667, 0.3333, 0.5239], ["N", 0.8333, 0.6667, 0.5239], ["N", 0.8333, 0.1667, 0.5239], ["Ga", 0.0, 0.5, 0.4826], ["Ga", 0.1667, 0.8333, 0.4826], ["Ga", 0.0, 0.0, 0.4826], ["Ga", 0.1667, 0.3333, 0.4826], ["Ga", 0.3333, 0.6667, 0.4826], ["Ga", 0.3333, 0.1667, 0.4826], ["Ga", 0.5, 0.5, 0.4826], ["Ga", 0.6667, 0.8333, 0.4826], ["Ga", 0.5, 0.0, 0.4826], ["Ga", 0.6667, 0.3333, 0.4826], ["Ga", 0.8333, 0.6667, 0.4826], ["Ga", 0.8333, 0.1667, 0.4826], ["N", 0.1667, 0.6667, 0.4691], ["N", 0.3333, 1.0, 0.4691], ["N", 0.1667, 0.1667, 0.4691], ["N", 0.3333, 0.5, 0.4691], ["N", 0.5, 0.8333, 0.4691], ["N", 0.5, 0.3333, 0.4691], ["N", 0.6667, 0.6667, 0.4691], ["N", 0.8333, 1.0, 0.4691], ["N", 0.6667, 0.1667, 0.4691], ["N", 0.8333, 0.5, 0.4691], ["N", 0.0, 0.8333, 0.4691], ["N", 1.0, 0.3333, 0.4691], ["Ga", 0.1667, 0.6667, 0.4278], ["Ga", 0.3333, 1.0, 0.4278], ["Ga", 0.1667, 0.1667, 0.4278], ["Ga", 0.3333, 0.5, 0.4278], ["Ga", 0.5, 0.8333, 0.4278], ["Ga", 0.5, 0.3333, 0.4278], ["Ga", 0.6667, 0.6667, 0.4278], ["Ga", 0.8333, 1.0, 0.4278], ["Ga", 0.6667, 0.1667, 0.4278], ["Ga", 0.8333, 0.5, 0.4278], ["Ga", 0.0, 0.8333, 0.4278], ["Ga", 1.0, 0.3333, 0.4278], ["N", 0.0, 0.5, 0.4143], ["N", 0.1667, 0.8333, 0.4143], ["N", 0.0, 0.0, 0.4143], ["N", 0.1667, 0.3333, 0.4143], ["N", 0.3333, 0.6667, 0.4143], ["N", 0.3333, 0.1667, 0.4143], ["N", 0.5, 0.5, 0.4143], ["N", 0.6667, 0.8333, 0.4143], ["N", 0.5, 0.0, 0.4143], ["N", 0.6667, 0.3333, 0.4143], ["N", 0.8333, 0.6667, 0.4143], ["N", 0.8333, 0.1667, 0.4143], ["Ga", 0.0, 0.5, 0.373], ["Ga", 0.1667, 0.8333, 0.373], ["Ga", 0.0, 0.0, 0.373], ["Ga", 0.1667, 0.3333, 0.373], ["Ga", 0.3333, 0.6667, 0.373], ["Ga", 0.3333, 0.1667, 0.373], ["Ga", 0.5, 0.5, 0.373], ["Ga", 0.6667, 0.8333, 0.373], ["Ga", 0.5, 0.0, 0.373], ["Ga", 0.6667, 0.3333, 0.373], ["Ga", 0.8333, 0.6667, 0.373], ["Ga", 0.8333, 0.1667, 0.373], ["N", 0.1667, 0.6667, 0.3595], ["N", 0.3333, 1.0, 0.3595], ["N", 0.1667, 0.1667, 0.3595], ["N", 0.3333, 0.5, 0.3595], ["N", 0.5, 0.8333, 0.3595], ["N", 0.5, 0.3333, 0.3595], ["N", 0.6667, 0.6667, 0.3595], ["N", 0.8333, 1.0, 0.3595], ["N", 0.6667, 0.1667, 0.3595], ["N", 0.8333, 0.5, 0.3595], ["N", 0.0, 0.8333, 0.3595], ["N", 1.0, 0.3333, 0.3595], ["H", 0.3333, 1.0, 0.3379], ["H", 0.1667, 0.1667, 0.3379], ["H", 0.3333, 0.5, 0.3379], ["H", 0.5, 0.8333, 0.3379], ["H", 0.6667, 0.6667, 0.3379], ["H", 0.6667, 0.1667, 0.3379], ["H", 0.8333, 0.5, 0.3379], ["H", 0.0, 0.8333, 0.3379], ["H", 1.0, 0.3333, 0.3379], ["Ga", 0.9937, 0.4957, 0.0012], ["Ga", 0.1614, 0.8331, 0.0015], ["Ga", 0.9972, 0.0012, 0.0002], ["Ga", 0.164, 0.3335, 0.0025], ["Ga", 0.3289, 0.6613, 0.9976], ["Ga", 0.3317, 0.1738, 0.9991], ["Ga", 0.497, 0.5012, 0.9997], ["Ga", 0.6656, 0.8378, 0.0004], ["Ga", 0.4919, 0.9875, 0.9962], ["Ga", 0.6616, 0.3348, 0.9955], ["Ga", 0.8312, 0.6691, 0.9989], ["Ga", 0.8342, 0.1714, 0.0013], ["N", 0.1632, 0.665, 0.0126], ["N", 0.333, 0.0034, 0.0114], ["N", 0.1641, 0.1642, 0.0143], ["N", 0.3316, 0.5021, 0.0146], ["N", 0.4941, 0.8286, 0.0132], ["N", 0.4993, 0.3344, 0.0132], ["N", 0.6649, 0.669, 0.0123], ["N", 0.8325, 0.0041, 0.0147], ["N", 0.6593, 0.163, 0.01], ["N", 0.8261, 0.4995, 0.0127], ["N", 0.9955, 0.8343, 0.0143], ["N", 0.9982, 0.3329, 0.0154], ["Ga", 0.1669, 0.666, 0.0543], ["Ga", 0.3343, 0.0015, 0.0537], ["Ga", 0.1666, 0.1658, 0.055], ["Ga", 0.3339, 0.5013, 0.0549], ["Ga", 0.4989, 0.8327, 0.0541], ["Ga", 0.5004, 0.3335, 0.0541], ["Ga", 0.6666, 0.6669, 0.0541], ["Ga", 0.8336, 0.0007, 0.0552], ["Ga", 0.6647, 0.1662, 0.0532], ["Ga", 0.8313, 0.4996, 0.054], ["Ga", 0.9989, 0.8334, 0.0549], ["Ga", 0.9999, 0.333, 0.0558], ["N", 0.0, 0.5, 0.0683], ["N", 0.1667, 0.8333, 0.0683], ["N", 0.0, 0.0, 0.0683], ["N", 0.1667, 0.3333, 0.0683], ["N", 0.3333, 0.6667, 0.0683], ["N", 0.3333, 0.1667, 0.0683], ["N", 0.5, 0.5, 0.0683], ["N", 0.6667, 0.8333, 0.0683], ["N", 0.5, 0.0, 0.0683], ["N", 0.6667, 0.3333, 0.0683], ["N", 0.8333, 0.6667, 0.0683], ["N", 0.8333, 0.1667, 0.0683], ["Ga", 0.0, 0.5, 0.1096], ["Ga", 0.1667, 0.8333, 0.1096], ["Ga", 0.0, 0.0, 0.1096], ["Ga", 0.1667, 0.3333, 0.1096], ["Ga", 0.3333, 0.6667, 0.1096], ["Ga", 0.3333, 0.1667, 0.1096], ["Ga", 0.5, 0.5, 0.1096], ["Ga", 0.6667, 0.8333, 0.1096], ["Ga", 0.5, 0.0, 0.1096], ["Ga", 0.6667, 0.3333, 0.1096], ["Ga", 0.8333, 0.6667, 0.1096], ["Ga", 0.8333, 0.1667, 0.1096], ["N", 0.1667, 0.6667, 0.1232], ["N", 0.3333, 1.0, 0.1232], ["N", 0.1667, 0.1667, 0.1232], ["N", 0.3333, 0.5, 0.1232], ["N", 0.5, 0.8333, 0.1232], ["N", 0.5, 0.3333, 0.1232], ["N", 0.6667, 0.6667, 0.1232], ["N", 0.8333, 1.0, 0.1232], ["N", 0.6667, 0.1667, 0.1232], ["N", 0.8333, 0.5, 0.1232], ["N", 0.0, 0.8333, 0.1232], ["N", 1.0, 0.3333, 0.1232], ["Ga", 0.1667, 0.6667, 0.1645], ["Ga", 0.3333, 1.0, 0.1645], ["Ga", 0.1667, 0.1667, 0.1645], ["Ga", 0.3333, 0.5, 0.1645], ["Ga", 0.5, 0.8333, 0.1645], ["Ga", 0.5, 0.3333, 0.1645], ["Ga", 0.6667, 0.6667, 0.1645], ["Ga", 0.8333, 1.0, 0.1645], ["Ga", 0.6667, 0.1667, 0.1645], ["Ga", 0.8333, 0.5, 0.1645], ["Ga", 0.0, 0.8333, 0.1645], ["Ga", 1.0, 0.3333, 0.1645], ["N", 0.0, 0.5, 0.178], ["N", 0.1667, 0.8333, 0.178], ["N", 0.0, 0.0, 0.178], ["N", 0.1667, 0.3333, 0.178], ["N", 0.3333, 0.6667, 0.178], ["N", 0.3333, 0.1667, 0.178], ["N", 0.5, 0.5, 0.178], ["N", 0.6667, 0.8333, 0.178], ["N", 0.5, 0.0, 0.178], ["N", 0.6667, 0.3333, 0.178], ["N", 0.8333, 0.6667, 0.178], ["N", 0.8333, 0.1667, 0.178], ["Ga", 0.0, 0.5, 0.2193], ["Ga", 0.1667, 0.8333, 0.2193], ["Ga", 0.0, 0.0, 0.2193], ["Ga", 0.1667, 0.3333, 0.2193], ["Ga", 0.3333, 0.6667, 0.2193], ["Ga", 0.3333, 0.1667, 0.2193], ["Ga", 0.5, 0.5, 0.2193], ["Ga", 0.6667, 0.8333, 0.2193], ["Ga", 0.5, 0.0, 0.2193], ["Ga", 0.6667, 0.3333, 0.2193], ["Ga", 0.8333, 0.6667, 0.2193], ["Ga", 0.8333, 0.1667, 0.2193], ["N", 0.1667, 0.6667, 0.2328], ["N", 0.3333, 1.0, 0.2328], ["N", 0.1667, 0.1667, 0.2328], ["N", 0.3333, 0.5, 0.2328], ["N", 0.5, 0.8333, 0.2328], ["N", 0.5, 0.3333, 0.2328], ["N", 0.6667, 0.6667, 0.2328], ["N", 0.8333, 1.0, 0.2328], ["N", 0.6667, 0.1667, 0.2328], ["N", 0.8333, 0.5, 0.2328], ["N", 0.0, 0.8333, 0.2328], ["N", 1.0, 0.3333, 0.2328], ["H", 0.3333, 1.0, 0.2543], ["H", 0.1667, 0.1667, 0.2543], ["H", 0.3333, 0.5, 0.2543], ["H", 0.5, 0.8333, 0.2543], ["H", 0.6667, 0.6667, 0.2543], ["H", 0.6667, 0.1667, 0.2543], ["H", 0.8333, 0.5, 0.2543], ["H", 0.0, 0.8333, 0.2543], ["H", 1.0, 0.3333, 0.2543], ["Si", 0.1882, 0.6693, 0.6393], ["O", 0.6815, 0.9556, 0.7256], ["Y", 0.302, 0.0211, 0.9329], ["O", 0.4537, 0.3706, 0.7844], ["O", 0.756, 0.7559, 0.7433], ["O", 0.9161, 0.0721, 0.7586], ["O", 0.7114, 0.5201, 0.7657], ["O", 0.3021, 0.3782, 0.9175], ["O", 0.6847, 0.8962, 0.9636], ["O", 0.2964, 0.1051, 0.8919], ["O", 0.2739, 0.7976, 0.9158], ["O", 0.8868, 0.756, 0.6327], ["Si", 0.1613, 0.7125, 0.8414], ["O", 0.4856, 0.7728, 0.9134], ["O", 0.2222, 0.6757, 0.7651], ["Si", 0.321, 0.3524, 0.9511], ["Si", 0.0922, 0.6575, 0.7444], ["Si", 0.8328, 0.0116, 0.9514], ["O", 0.1777, 0.8021, 0.6283], ["Si", 0.9944, 0.7442, 0.9442], ["O", 0.6743, 0.8644, 0.6301], ["O", 0.2994, 0.6132, 0.7185], ["O", 0.947, 0.4368, 0.9655], ["O", 0.1873, 0.2288, 0.7756], ["O", 0.7814, 0.9508, 0.8302], ["Si", 0.6263, 0.2697, 0.9262], ["O", 0.093, 0.2984, 0.7307], ["Si", 0.3121, 0.3789, 0.7884], ["O", 0.5043, 0.1288, 0.8616], ["O", 0.7867, 0.3016, 0.9202], ["O", 0.4341, 0.8652, 0.6965], ["O", 0.6662, 0.0579, 0.7723], ["Si", 0.5802, 0.3624, 0.7692], ["Si", 0.6282, 0.7717, 0.7313], ["O", 0.5708, 0.3313, 0.8998], ["O", 0.0428, 0.7016, 0.8196], ["Si", 0.4907, 0.2124, 0.7079], ["O", 0.1043, 0.9219, 0.677], ["O", 0.6321, 0.3313, 0.9577], ["O", 0.3921, 0.2852, 0.8535], ["Si", 0.8283, 0.6838, 0.7628], ["O", 0.0358, 0.5266, 0.6293], ["O", 0.8321, 0.2294, 0.7335], ["O", 0.6488, 0.3088, 0.6304], ["Si", 0.8679, 0.1242, 0.8353], ["O", 0.1792, 0.3345, 0.9647], ["O", 0.2927, 0.8698, 0.8429], ["Si", 0.0812, 0.168, 0.7491], ["O", 0.8436, 0.1405, 0.8693], ["O", 0.5146, 0.0209, 0.8149], ["O", 0.6841, 0.02, 0.6739], ["Si", 0.9118, 0.0767, 0.8905], ["O", 0.4163, 0.633, 0.8616], ["Si", 0.2806, 0.7294, 0.7012], ["O", 0.4267, 0.9175, 0.9595], ["O", 0.8514, 0.6926, 0.9601], ["Si", 0.9783, 0.8901, 0.6546], ["O", 0.809, 0.1569, 0.6295], ["Si", 0.4472, 0.2228, 0.8779], ["Y", 0.1689, 0.1321, 0.853], ["Si", 0.2778, 0.5162, 0.846], ["O", 0.8618, 0.1749, 0.9597], ["O", 0.2025, 0.5966, 0.8319], ["O", 0.1964, 0.6621, 0.6728], ["O", 0.5508, 0.4911, 0.6341], ["Si", 0.9731, 0.8026, 0.8193], ["O", 0.6685, 0.7804, 0.8754], ["Si", 0.9143, 0.3302, 0.9407], ["O", 0.7554, 0.5105, 0.6652], ["O", 0.0932, 0.6749, 0.8729], ["O", 0.0446, 0.3703, 0.9194], ["O", 0.0145, 0.4956, 0.7345], ["Si", 0.333, 0.6302, 0.7526], ["O", 0.9666, 0.0024, 0.9617], ["Si", 0.1585, 0.3479, 0.9029], ["O", 0.0913, 0.9588, 0.8243], ["Y", 0.6819, 0.7001, 0.6626], ["O", 0.6276, 0.2651, 0.786], ["O", 0.9319, 0.9601, 0.873], ["O", 0.5313, 0.9973, 0.6286], ["O", 0.0631, 0.8432, 0.9139], ["O", 0.324, 0.6514, 0.9586], ["O", 0.1524, 0.3004, 0.6296], ["Si", 0.1773, 0.0606, 0.6978], ["O", 0.0033, 0.6162, 0.9272], ["Si", 0.458, 0.9817, 0.8474], ["O", 0.0778, 0.1801, 0.8958], ["O", 0.3175, 0.2005, 0.9589], ["Si", 0.1886, 0.1884, 0.6426], ["O", 0.0293, 0.1886, 0.8295], ["O", 0.5852, 0.7073, 0.7007], ["O", 0.9689, 0.6914, 0.7498], ["Si", 0.7835, 0.0864, 0.7501], ["O", 0.3253, 0.1947, 0.6289], ["O", 0.7925, 0.1957, 0.8171], ["Si", 0.9843, 0.349, 0.7212], ["O", 0.9682, 0.3513, 0.6879], ["O", 0.5152, 0.1079, 0.9236], ["Si", 0.797, 0.8509, 0.8539], ["Si", 0.5192, 0.7711, 0.8801], ["O", 0.5028, 0.7392, 0.7533], ["O", 0.5253, 0.9024, 0.8638], ["Si", 0.6053, 0.3972, 0.6523], ["Si", 0.388, 0.7849, 0.9383], ["O", 0.2989, 0.4307, 0.8196], ["O", 0.4665, 0.4787, 0.962], ["O", 0.5136, 0.3028, 0.679], ["O", 0.106, 0.0683, 0.7271], ["O", 0.3307, 0.0889, 0.7061], ["Y", 0.8619, 0.3753, 0.6554], ["O", 0.5309, 0.303, 0.7365], ["O", 0.3126, 0.4907, 0.7663], ["O", 0.1853, 0.412, 0.8711], ["O", 0.1804, 0.7676, 0.7191], ["O", 0.5848, 0.1352, 0.7065], ["Si", 0.6495, 0.1409, 0.7995], ["Si", 0.6721, 0.0076, 0.6402], ["O", 0.1866, 0.183, 0.6765], ["O", 0.8593, 0.8882, 0.6735], ["O", 0.3174, 0.6577, 0.6269], ["O", 0.8185, 0.013, 0.9176], ["O", 0.0521, 0.0262, 0.6313], ["Si", 0.1124, 0.7264, 0.9046], ["Si", 0.588, 0.9937, 0.7009], ["O", 0.8865, 0.7785, 0.7899], ["O", 0.8408, 0.7433, 0.8414], ["O", 0.1342, 0.8398, 0.9632]]}, "structure_after_r2scan": {"lattice_angstrom": [[9.567, 5.524, 0.0], [-9.567, 5.524, 0.0], [0.0, 0.0, 47.372]], "sites_fractional": [["Ga", 0.0095, 0.5076, 0.5902], ["Ga", 0.1758, 0.8353, 0.5915], ["Ga", 0.0094, 0.0057, 0.591], ["Ga", 0.172, 0.3361, 0.5923], ["Ga", 0.3406, 0.6687, 0.59], ["Ga", 0.3373, 0.1699, 0.5917], ["Ga", 0.5078, 0.4974, 0.5949], ["Ga", 0.6703, 0.8374, 0.5917], ["Ga", 0.5047, 0.002, 0.5918], ["Ga", 0.668, 0.332, 0.5915], ["Ga", 0.8492, 0.6827, 0.5953], ["Ga", 0.8378, 0.1703, 0.5913], ["N", 0.1732, 0.6692, 0.5764], ["N", 0.3398, 0.0045, 0.579], ["N", 0.1712, 0.1701, 0.5774], ["N", 0.3431, 0.4998, 0.5797], ["N", 0.5057, 0.8359, 0.5775], ["N", 0.5048, 0.3354, 0.5785], ["N", 0.674, 0.6694, 0.5814], ["N", 0.8406, 0.0034, 0.579], ["N", 0.6719, 0.1701, 0.5777], ["N", 0.838, 0.5074, 0.5811], ["N", 0.0103, 0.84, 0.5785], ["N", 0.0047, 0.337, 0.579], ["Ga", 0.1676, 0.6673, 0.5363], ["Ga", 0.3342, 0.0007, 0.5376], ["Ga", 0.1672, 0.1671, 0.5369], ["Ga", 0.335, 0.4995, 0.5379], ["Ga", 0.5006, 0.8339, 0.5369], ["Ga", 0.5002, 0.3338, 0.5375], ["Ga", 0.6674, 0.6664, 0.5386], ["Ga", 0.8344, 0.0005, 0.5374], ["Ga", 0.6669, 0.1669, 0.537], ["Ga", 0.8336, 0.5016, 0.5382], ["Ga", 0.0011, 0.8338, 0.5374], ["Ga", 0.0007, 0.3335, 0.5374], ["N", 0.0, 0.5, 0.5239], ["N", 0.1667, 0.8333, 0.5239], ["N", 0.0, 0.0, 0.5239], ["N", 0.1667, 0.3333, 0.5239], ["N", 0.3333, 0.6667, 0.5239], ["N", 0.3333, 0.1667, 0.5239], ["N", 0.5, 0.5, 0.5239], ["N", 0.6667, 0.8333, 0.5239], ["N", 0.5, 0.0, 0.5239], ["N", 0.6667, 0.3333, 0.5239], ["N", 0.8333, 0.6667, 0.5239], ["N", 0.8333, 0.1667, 0.5239], ["Ga", 0.0, 0.5, 0.4826], ["Ga", 0.1667, 0.8333, 0.4826], ["Ga", 0.0, 0.0, 0.4826], ["Ga", 0.1667, 0.3333, 0.4826], ["Ga", 0.3333, 0.6667, 0.4826], ["Ga", 0.3333, 0.1667, 0.4826], ["Ga", 0.5, 0.5, 0.4826], ["Ga", 0.6667, 0.8333, 0.4826], ["Ga", 0.5, 0.0, 0.4826], ["Ga", 0.6667, 0.3333, 0.4826], ["Ga", 0.8333, 0.6667, 0.4826], ["Ga", 0.8333, 0.1667, 0.4826], ["N", 0.1667, 0.6667, 0.4691], ["N", 0.3333, 1.0, 0.4691], ["N", 0.1667, 0.1667, 0.4691], ["N", 0.3333, 0.5, 0.4691], ["N", 0.5, 0.8333, 0.4691], ["N", 0.5, 0.3333, 0.4691], ["N", 0.6667, 0.6667, 0.4691], ["N", 0.8333, 1.0, 0.4691], ["N", 0.6667, 0.1667, 0.4691], ["N", 0.8333, 0.5, 0.4691], ["N", 0.0, 0.8333, 0.4691], ["N", 1.0, 0.3333, 0.4691], ["Ga", 0.1667, 0.6667, 0.4278], ["Ga", 0.3333, 1.0, 0.4278], ["Ga", 0.1667, 0.1667, 0.4278], ["Ga", 0.3333, 0.5, 0.4278], ["Ga", 0.5, 0.8333, 0.4278], ["Ga", 0.5, 0.3333, 0.4278], ["Ga", 0.6667, 0.6667, 0.4278], ["Ga", 0.8333, 1.0, 0.4278], ["Ga", 0.6667, 0.1667, 0.4278], ["Ga", 0.8333, 0.5, 0.4278], ["Ga", 0.0, 0.8333, 0.4278], ["Ga", 1.0, 0.3333, 0.4278], ["N", 0.0, 0.5, 0.4143], ["N", 0.1667, 0.8333, 0.4143], ["N", 0.0, 0.0, 0.4143], ["N", 0.1667, 0.3333, 0.4143], ["N", 0.3333, 0.6667, 0.4143], ["N", 0.3333, 0.1667, 0.4143], ["N", 0.5, 0.5, 0.4143], ["N", 0.6667, 0.8333, 0.4143], ["N", 0.5, 0.0, 0.4143], ["N", 0.6667, 0.3333, 0.4143], ["N", 0.8333, 0.6667, 0.4143], ["N", 0.8333, 0.1667, 0.4143], ["Ga", 0.0, 0.5, 0.373], ["Ga", 0.1667, 0.8333, 0.373], ["Ga", 0.0, 0.0, 0.373], ["Ga", 0.1667, 0.3333, 0.373], ["Ga", 0.3333, 0.6667, 0.373], ["Ga", 0.3333, 0.1667, 0.373], ["Ga", 0.5, 0.5, 0.373], ["Ga", 0.6667, 0.8333, 0.373], ["Ga", 0.5, 0.0, 0.373], ["Ga", 0.6667, 0.3333, 0.373], ["Ga", 0.8333, 0.6667, 0.373], ["Ga", 0.8333, 0.1667, 0.373], ["N", 0.1667, 0.6667, 0.3595], ["N", 0.3333, 1.0, 0.3595], ["N", 0.1667, 0.1667, 0.3595], ["N", 0.3333, 0.5, 0.3595], ["N", 0.5, 0.8333, 0.3595], ["N", 0.5, 0.3333, 0.3595], ["N", 0.6667, 0.6667, 0.3595], ["N", 0.8333, 1.0, 0.3595], ["N", 0.6667, 0.1667, 0.3595], ["N", 0.8333, 0.5, 0.3595], ["N", 0.0, 0.8333, 0.3595], ["N", 1.0, 0.3333, 0.3595], ["H", 0.3333, 1.0, 0.3379], ["H", 0.1667, 0.1667, 0.3379], ["H", 0.3333, 0.5, 0.3379], ["H", 0.5, 0.8333, 0.3379], ["H", 0.6667, 0.6667, 0.3379], ["H", 0.6667, 0.1667, 0.3379], ["H", 0.8333, 0.5, 0.3379], ["H", 0.0, 0.8333, 0.3379], ["H", 1.0, 0.3333, 0.3379], ["Ga", 0.9926, 0.4942, 0.0017], ["Ga", 0.1599, 0.832, 0.0018], ["Ga", 0.9957, 0.0001, 0.0005], ["Ga", 0.1633, 0.3323, 0.0028], ["Ga", 0.3278, 0.6603, 0.9982], ["Ga", 0.331, 0.1724, 0.9995], ["Ga", 0.4953, 0.4993, 0.9999], ["Ga", 0.6643, 0.8367, 0.0012], ["Ga", 0.4904, 0.9854, 0.9966], ["Ga", 0.6613, 0.3339, 0.9959], ["Ga", 0.8303, 0.6678, 0.9994], ["Ga", 0.8336, 0.1707, 0.0015], ["N", 0.1619, 0.6641, 0.0127], ["N", 0.3318, 0.002, 0.0115], ["N", 0.1633, 0.1628, 0.0145], ["N", 0.3306, 0.501, 0.0148], ["N", 0.4928, 0.8272, 0.0136], ["N", 0.4988, 0.3334, 0.0134], ["N", 0.6637, 0.6676, 0.0124], ["N", 0.8318, 0.0038, 0.015], ["N", 0.6586, 0.1618, 0.0102], ["N", 0.8255, 0.4986, 0.0131], ["N", 0.9943, 0.8337, 0.0145], ["N", 0.9976, 0.3316, 0.0156], ["Ga", 0.1667, 0.6659, 0.0543], ["Ga", 0.3341, 0.0013, 0.0538], ["Ga", 0.1663, 0.1656, 0.055], ["Ga", 0.3337, 0.5011, 0.055], ["Ga", 0.4985, 0.8325, 0.0543], ["Ga", 0.5003, 0.3334, 0.0541], ["Ga", 0.6663, 0.6665, 0.0541], ["Ga", 0.8337, 0.0008, 0.0553], ["Ga", 0.6645, 0.166, 0.0531], ["Ga", 0.8311, 0.4995, 0.0541], ["Ga", 0.9986, 0.8334, 0.055], ["Ga", 0.9998, 0.3328, 0.0558], ["N", 0.0, 0.5, 0.0683], ["N", 0.1667, 0.8333, 0.0683], ["N", 0.0, 0.0, 0.0683], ["N", 0.1667, 0.3333, 0.0683], ["N", 0.3333, 0.6667, 0.0683], ["N", 0.3333, 0.1667, 0.0683], ["N", 0.5, 0.5, 0.0683], ["N", 0.6667, 0.8333, 0.0683], ["N", 0.5, 0.0, 0.0683], ["N", 0.6667, 0.3333, 0.0683], ["N", 0.8333, 0.6667, 0.0683], ["N", 0.8333, 0.1667, 0.0683], ["Ga", 0.0, 0.5, 0.1096], ["Ga", 0.1667, 0.8333, 0.1096], ["Ga", 0.0, 0.0, 0.1096], ["Ga", 0.1667, 0.3333, 0.1096], ["Ga", 0.3333, 0.6667, 0.1096], ["Ga", 0.3333, 0.1667, 0.1096], ["Ga", 0.5, 0.5, 0.1096], ["Ga", 0.6667, 0.8333, 0.1096], ["Ga", 0.5, 0.0, 0.1096], ["Ga", 0.6667, 0.3333, 0.1096], ["Ga", 0.8333, 0.6667, 0.1096], ["Ga", 0.8333, 0.1667, 0.1096], ["N", 0.1667, 0.6667, 0.1232], ["N", 0.3333, 1.0, 0.1232], ["N", 0.1667, 0.1667, 0.1232], ["N", 0.3333, 0.5, 0.1232], ["N", 0.5, 0.8333, 0.1232], ["N", 0.5, 0.3333, 0.1232], ["N", 0.6667, 0.6667, 0.1232], ["N", 0.8333, 1.0, 0.1232], ["N", 0.6667, 0.1667, 0.1232], ["N", 0.8333, 0.5, 0.1232], ["N", 0.0, 0.8333, 0.1232], ["N", 1.0, 0.3333, 0.1232], ["Ga", 0.1667, 0.6667, 0.1645], ["Ga", 0.3333, 1.0, 0.1645], ["Ga", 0.1667, 0.1667, 0.1645], ["Ga", 0.3333, 0.5, 0.1645], ["Ga", 0.5, 0.8333, 0.1645], ["Ga", 0.5, 0.3333, 0.1645], ["Ga", 0.6667, 0.6667, 0.1645], ["Ga", 0.8333, 1.0, 0.1645], ["Ga", 0.6667, 0.1667, 0.1645], ["Ga", 0.8333, 0.5, 0.1645], ["Ga", 0.0, 0.8333, 0.1645], ["Ga", 1.0, 0.3333, 0.1645], ["N", 0.0, 0.5, 0.178], ["N", 0.1667, 0.8333, 0.178], ["N", 0.0, 0.0, 0.178], ["N", 0.1667, 0.3333, 0.178], ["N", 0.3333, 0.6667, 0.178], ["N", 0.3333, 0.1667, 0.178], ["N", 0.5, 0.5, 0.178], ["N", 0.6667, 0.8333, 0.178], ["N", 0.5, 0.0, 0.178], ["N", 0.6667, 0.3333, 0.178], ["N", 0.8333, 0.6667, 0.178], ["N", 0.8333, 0.1667, 0.178], ["Ga", 0.0, 0.5, 0.2193], ["Ga", 0.1667, 0.8333, 0.2193], ["Ga", 0.0, 0.0, 0.2193], ["Ga", 0.1667, 0.3333, 0.2193], ["Ga", 0.3333, 0.6667, 0.2193], ["Ga", 0.3333, 0.1667, 0.2193], ["Ga", 0.5, 0.5, 0.2193], ["Ga", 0.6667, 0.8333, 0.2193], ["Ga", 0.5, 0.0, 0.2193], ["Ga", 0.6667, 0.3333, 0.2193], ["Ga", 0.8333, 0.6667, 0.2193], ["Ga", 0.8333, 0.1667, 0.2193], ["N", 0.1667, 0.6667, 0.2328], ["N", 0.3333, 1.0, 0.2328], ["N", 0.1667, 0.1667, 0.2328], ["N", 0.3333, 0.5, 0.2328], ["N", 0.5, 0.8333, 0.2328], ["N", 0.5, 0.3333, 0.2328], ["N", 0.6667, 0.6667, 0.2328], ["N", 0.8333, 1.0, 0.2328], ["N", 0.6667, 0.1667, 0.2328], ["N", 0.8333, 0.5, 0.2328], ["N", 0.0, 0.8333, 0.2328], ["N", 1.0, 0.3333, 0.2328], ["H", 0.3333, 1.0, 0.2543], ["H", 0.1667, 0.1667, 0.2543], ["H", 0.3333, 0.5, 0.2543], ["H", 0.5, 0.8333, 0.2543], ["H", 0.6667, 0.6667, 0.2543], ["H", 0.6667, 0.1667, 0.2543], ["H", 0.8333, 0.5, 0.2543], ["H", 0.0, 0.8333, 0.2543], ["H", 1.0, 0.3333, 0.2543], ["Si", 0.1889, 0.6707, 0.6399], ["O", 0.6779, 0.9523, 0.7264], ["Y", 0.2972, 0.0155, 0.9334], ["O", 0.4496, 0.3662, 0.7841], ["O", 0.7531, 0.7542, 0.7455], ["O", 0.9106, 0.0708, 0.7597], ["O", 0.7117, 0.5191, 0.7683], ["O", 0.2963, 0.3713, 0.9178], ["O", 0.681, 0.8945, 0.9645], ["O", 0.2909, 0.1042, 0.8933], ["O", 0.2691, 0.7904, 0.9163], ["O", 0.8901, 0.7555, 0.6331], ["Si", 0.1551, 0.7011, 0.8422], ["O", 0.4813, 0.7655, 0.9141], ["O", 0.2244, 0.6796, 0.7663], ["Si", 0.3168, 0.3466, 0.9513], ["Si", 0.0906, 0.6576, 0.7463], ["Si", 0.8282, 0.0077, 0.9515], ["O", 0.1801, 0.8048, 0.6291], ["Si", 0.991, 0.7395, 0.9443], ["O", 0.6762, 0.8659, 0.6308], ["O", 0.2932, 0.6081, 0.7195], ["O", 0.938, 0.428, 0.9666], ["O", 0.182, 0.2257, 0.7756], ["O", 0.7758, 0.9408, 0.8311], ["Si", 0.6233, 0.2676, 0.927], ["O", 0.0851, 0.297, 0.7315], ["Si", 0.3082, 0.3744, 0.7887], ["O", 0.4953, 0.1151, 0.8642], ["O", 0.7827, 0.2969, 0.9206], ["O", 0.4301, 0.859, 0.6976], ["O", 0.657, 0.0497, 0.773], ["Si", 0.5797, 0.361, 0.7699], ["Si", 0.6272, 0.7693, 0.7324], ["O", 0.5655, 0.3253, 0.9005], ["O", 0.038, 0.6935, 0.8205], ["Si", 0.4906, 0.211, 0.7089], ["O", 0.1057, 0.9242, 0.6774], ["O", 0.6324, 0.3333, 0.9582], ["O", 0.3884, 0.2774, 0.8539], ["Si", 0.827, 0.683, 0.7648], ["O", 0.0363, 0.5288, 0.6298], ["O", 0.825, 0.2282, 0.7354], ["O", 0.6513, 0.3136, 0.6308], ["Si", 0.8614, 0.1147, 0.8356], ["O", 0.175, 0.3277, 0.9651], ["O", 0.2879, 0.8566, 0.8451], ["Si", 0.0745, 0.1661, 0.7494], ["O", 0.8362, 0.133, 0.8695], ["O", 0.5068, 0.0166, 0.816], ["O", 0.6805, 0.015, 0.6747], ["Si", 0.9024, 0.069, 0.891], ["O", 0.406, 0.6245, 0.863], ["Si", 0.2755, 0.7244, 0.7021], ["O", 0.4188, 0.9085, 0.9604], ["O", 0.849, 0.6886, 0.9606], ["Si", 0.9793, 0.89, 0.6549], ["O", 0.8098, 0.1583, 0.6306], ["Si", 0.4425, 0.2165, 0.8787], ["Y", 0.165, 0.1287, 0.8542], ["Si", 0.2716, 0.5064, 0.8465], ["O", 0.8604, 0.1718, 0.9599], ["O", 0.1936, 0.5838, 0.8325], ["O", 0.1923, 0.6597, 0.6733], ["O", 0.5445, 0.4885, 0.6348], ["Si", 0.9706, 0.7964, 0.8211], ["O", 0.6613, 0.7678, 0.876], ["Si", 0.9107, 0.3269, 0.941], ["O", 0.7489, 0.513, 0.6663], ["O", 0.0864, 0.6602, 0.8737], ["O", 0.0445, 0.3723, 0.9202], ["O", 0.0099, 0.4928, 0.7386], ["Si", 0.3303, 0.6285, 0.7534], ["O", 0.9613, 0.9976, 0.9621], ["Si", 0.152, 0.3408, 0.9035], ["O", 0.0901, 0.9506, 0.8272], ["Y", 0.6822, 0.6976, 0.6637], ["O", 0.6214, 0.26, 0.787], ["O", 0.924, 0.9521, 0.8744], ["O", 0.532, 0.999, 0.6295], ["O", 0.0585, 0.835, 0.9139], ["O", 0.3189, 0.6449, 0.9593], ["O", 0.1569, 0.3033, 0.6302], ["Si", 0.1756, 0.0624, 0.6984], ["O", 0.0019, 0.6102, 0.9285], ["Si", 0.4525, 0.9724, 0.8485], ["O", 0.0667, 0.1723, 0.8978], ["O", 0.3151, 0.1959, 0.9595], ["Si", 0.1898, 0.1888, 0.6431], ["O", 0.023, 0.1803, 0.8302], ["O", 0.5872, 0.7046, 0.7017], ["O", 0.9696, 0.694, 0.7522], ["Si", 0.777, 0.0833, 0.7511], ["O", 0.3253, 0.1916, 0.6297], ["O", 0.7847, 0.1855, 0.8176], ["Si", 0.9765, 0.3496, 0.7234], ["O", 0.9593, 0.3613, 0.6903], ["O", 0.5121, 0.1052, 0.9263], ["Si", 0.7916, 0.8412, 0.8549], ["Si", 0.5142, 0.7631, 0.8807], ["O", 0.5002, 0.7359, 0.7539], ["O", 0.5246, 0.8962, 0.8644], ["Si", 0.6012, 0.3962, 0.6526], ["Si", 0.3831, 0.778, 0.9388], ["O", 0.2962, 0.423, 0.8202], ["O", 0.4608, 0.4739, 0.9625], ["O", 0.515, 0.2976, 0.6793], ["O", 0.0979, 0.0663, 0.727], ["O", 0.3279, 0.0935, 0.7084], ["Y", 0.862, 0.381, 0.6563], ["O", 0.5384, 0.3071, 0.7367], ["O", 0.3081, 0.4897, 0.7676], ["O", 0.1798, 0.3979, 0.8711], ["O", 0.1746, 0.7618, 0.7199], ["O", 0.5781, 0.1272, 0.7081], ["Si", 0.6419, 0.1342, 0.8002], ["Si", 0.6727, 0.0081, 0.6409], ["O", 0.1877, 0.1851, 0.677], ["O", 0.8598, 0.8849, 0.6742], ["O", 0.319, 0.6599, 0.6278], ["O", 0.808, 0.0057, 0.918], ["O", 0.0513, 0.0277, 0.632], ["Si", 0.1074, 0.7176, 0.9051], ["Si", 0.5836, 0.9881, 0.7016], ["O", 0.8826, 0.7771, 0.7921], ["O", 0.8393, 0.735, 0.8434], ["O", 0.1296, 0.8369, 0.9636]]}, "definitions": "The barrier for holes is the channel's valence edge less the insulator's, and that for electrons is the insulator's conduction edge less the channel's. By our own rule, the glass's valence edge passes over one filled level for every 20 anions, which in oxides usually puts it 0.2 to 0.7 eV under the highest, and with nitrogen can put it further. Its conduction edge passes over up to as many empty levels that are spread over fewer than ten atoms.", "run_times": ["r²SCAN and HSE06 on the channel's crystal (4 atoms): 11 s on 16 vCPUs (Intel Xeon).", "melt, quench and vibrations of the glass with PET-MAD, 6 runs (115 atoms): 2,351 to 2,452 s each on 4 vCPUs (AMD EPYC).", "r²SCAN relaxation of the glass in the DFT code, 6 runs (115 atoms): 103 to 440 s each on 16 vCPUs (AMD EPYC).", "levels of the glass in the DFT code, once with HSE06 and twice with dielectric-dependent PBE0, 6 runs (115 atoms): 226 to 365 s each on 16 vCPUs (AMD EPYC).", "melt and quench of the insulator on the channel with PET-MAD, 10 runs (295 atoms): 897 to 1,769 s each on 16 vCPUs (AMD EPYC, Intel Xeon).", "r²SCAN relaxation of the stack in the DFT code, 10 runs (385 atoms): 435 to 673 s each on 16 vCPUs (AMD EPYC, Intel Xeon)."]}